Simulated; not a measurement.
{"formula": "YGa2Ge", "space_group": "P4/mmm", "property": "optical response and colour of a metal", "method": {"name": "r²SCAN", "program": "dft", "known_error": "In our tests on 21 metals, its reflectance near 633 nm missed the measured one by 4 percentage points in the median, but by 19 to 28 in copper, TiN and AuAl₂, and in an earlier test by 38 in VN."}, "notes": ["The spectrum is that of independent particles, without local fields or spin–orbit coupling. The free electrons' damping isn't calculated, but taken as 0.1 eV. The transitions between bands are smeared by 0.1 eV, and their lifetimes, which would smooth peaks and dips, are left out.", "A reflectance is a flat surface's at normal incidence, and the colour is that of its mirror reflection in daylight. They and ε are means over polarisations. The film is free-standing and has that mean ε, and the sunlight is AM1.5G. The sphere is far smaller than the wavelength, and a value for a range is a mean over photon energy. The dip is the lowest clear local minimum from 390 to 750 nm, and its place is only rough.", "The lowest plasmon is taken as the first energy at which ε₁ rises through zero with an ε₂ under 2, or under 5 if that zero is sharp. The strongest peak of energy loss can lie far higher. Over 8 eV ε₁ often grazes zero, so the plasmon can be many eV wide, and another zero could have counted. Its energy hasn't been tested against measurement."], "structure": {"cell": {"a": 4.198, "c": 4.411}, "sites": [["Y", "1a", 0, 0, 0], ["Ga", "2e", 0, 0.5, 0.5], ["Ge", "1c", 0.5, 0.5, 0]], "relaxed_in": "r²SCAN", "starting_structure": "a calculated one from the Alexandria database"}, "values": {"unscreened_plasma_energy_of_free_electrons_eV": 7.58, "least_unscreened_plasma_energy_over_polarisations_eV": 7.43, "polarisation_of_plasmon_and_onset": "none, as they are those of the mean ε", "lowest_plasmon_eV": 14.76, "interband_onset_eV": null, "reflectance_percent": {"450 nm": 70, "550 nm": 69, "633 nm": 68, "650 nm": 69}, "permittivity_at_633_nm": {"ε1": -13, "ε2": 24}, "dip_in_reflectance": {"wavelength_nm": 600, "reflectance_percent": 67}, "interband_ε2": {"0.5 eV": 81, "0.75 eV": 76, "1 eV": 42, "1.25 eV": 29, "1.5 eV": 25, "2 eV": 24, "3 eV": 13, "5 eV": 5.9}, "plasmonic_quality_−ε1/ε2_at_633_nm": 0.52, "colour_CIELAB": {"L*": 86, "a*": -1, "b*": -2, "C*": 2}, "sunlight_absorbed_by_an_opaque_piece_percent": 24, "daylight_through_a_10_nm_film_percent": 15, "width_of_hyperbolic_range_eV": 0.0, "absorption_of_a_small_sphere_in_water_um2_per_um3": {"400 to 700 nm": 10, "700 to 1350 nm": 2.9}, "mean_interband_ε2_from_800_to_2500_nm": 49}, "ground_state": {"method": "r²SCAN", "program": "dft", "energy_above_hull_meV_per_atom": 90, "magnetic_order": "none"}, "notes_on_the_results": {"notes": ["The free electrons' plasma energy is 7.58 eV (7.4 across c and 7.9 along c). With the transitions between bands, the lowest plasmon lies at 14.76 eV, where the mean ε₁ rises through zero and ε₂, with the free electrons' part, is 0.18.", "The mean ε₂ of the transitions between bands is already over 1 at 0.3 eV, the lowest energy that is looked at, so no onset is given. A clear window, in which it stays under 1 just above the plasmon, is looked for only where the plasmon lies under 5 eV.", "At 633 nm, depending on the polarisation, it reflects 66% across c and 73% along c, a contrast of 7 points.", "The absorption of a small sphere of it in water has no strong, clear peak between 0.5 and 5 eV, but rises to 88 μm² per μm³ by 5 eV. The sphere's plasmon needs ε₁ near −3.5 and a small ε₂."]}, "run_times": {"this_property": ["r²SCAN single point with independent-particle optics (4 atoms, 768 k-points, 384-point k-mesh for the optics, 56 bands, k·p interpolation between the k-points): 42 s on 4 vCPUs (AMD EPYC)."]}}